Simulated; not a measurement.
{"material": "amorphous B₀.₇Al₀.₃O₁.₅ on 4H-SiC", "family": "amorphous insulators on GaN and silicon carbide", "design": {"channel": "4H-SiC", "host": "B", "guest": "Al", "share": 0.3, "nitrogen": 0}, "what": "one cell of amorphous B₀.₇Al₀.₃O₁.₅", "formula": "Al15B35O75", "method": "Quenched from the melt with the learned potential PET-MAD, which also gave the vibrations, and relaxed with its cell in r²SCAN (our DFT code). The gap with vibrations is from one snapshot, so its difference from the gap at rest is noisy. A gap is at Γ. It passes over one filled level for every 20 anions, and up to as many empty ones that are spread over fewer than ten atoms. The optical permittivity is from r²SCAN in VASP.", "check_against_measurements": {"summary": "Barriers for holes were compared with 18 photoemission values from three groups, mostly of simple oxides on GaN. A change of insulator within one group's values was 0.63 eV off, against 1.03 eV for predicting no change, but among the metal oxides alone it was hardly better than predicting no change. Barriers for electrons failed the same check (1.6 eV off, no better than no change), and oxynitrides, the interface's own dipole and the other properties are unchecked.", "properties": {"barrier for holes": {"bar": "missed, with an error in a change of 0.63 eV, where 0.5 was allowed and predicting no change gives 1.03", "least_change_taken_as_resolved": "0.65 eV"}}, "failed": {"barrier for electrons": "an error in a change of 1.63 eV, against a bar of 0.50 and 1.60 for predicting no change"}}, "known_limit": "Against 12 measured cases on GaN and SiC, ten of this method's conduction edges were within about 0.8 eV, as often high as low. MgO's was about 3 eV too low, and that of an oxide of Al and Ti 1.5 eV too high. So a change in the barrier for electrons between insulators was no better than predicting none.", "caveats": ["By our own rule, a cell is partly crystallised if its cations' strongest Bragg peak is over half a perfect crystal's. Glassy ones have 0.15 to 0.4 of it, and some lie between.", "The hybrid's gaps of these glasses can miss those of real films by about 2 eV either way. Silica's is 9.9 eV against a measured 8.9 (Afanas'ev and Stesmans, 2000), and MgO's barriers on GaN are 2.3 eV for holes and 0.1 for electrons, against a measured 1.2 and 2.8 (Supardan and colleagues, 2019)."], "quench_ps": 13.8, "partly_crystallised": false, "density_g_cm3": 1.901, "optical_permittivity_zz": 2.149, "gap_ev": {"r2scan": 5.38, "hse06": 6.503, "dielectric_dependent_pbe0": 9.44, "dielectric_dependent_pbe0_with_vibrations": 9.062}, "cations": {"Al": {"anions_around": 4.0, "median_bond_angstrom": 1.734}, "B": {"anions_around": 2.971, "median_bond_angstrom": 1.363}}, "largest_force_left_ev_angstrom": 0.034, "structure_from_learned_potential": {"lattice_angstrom": [[11.978, 0.0, 0.0], [0.0, 11.978, 0.0], [0.0, 0.0, 11.978]], "sites_fractional": [["B", 0.6401, 0.504, 0.0123], ["O", 0.2654, 0.2404, 0.8484], ["O", 0.8284, 0.926, 0.7452], ["O", 0.8473, 0.148, 0.6306], ["B", 0.9612, 0.1885, 0.1652], ["Al", 0.2466, 0.635, 0.1413], ["O", 0.9767, 0.2505, 0.2478], ["B", 0.431, 0.1982, 0.1674], ["B", 0.3601, 0.228, 0.7923], ["B", 0.769, 0.3, 0.4312], ["B", 0.4504, 0.6015, 0.0016], ["O", 0.4942, 0.2819, 0.537], ["O", 0.6184, 0.1731, 0.7031], ["O", 0.6621, 0.2534, 0.1026], ["O", 0.7875, 0.3445, 0.7608], ["B", 0.6913, 0.9878, 0.1564], ["B", 0.0625, 0.0327, 0.3695], ["O", 0.0456, 0.4881, 0.2441], ["Al", 0.5799, 0.7079, 0.2972], ["B", 0.93, 0.5071, 0.8716], ["O", 0.6381, 0.0268, 0.0656], ["B", 0.5787, 0.3427, 0.5025], ["O", 0.3063, 0.518, 0.4718], ["O", 0.6909, 0.0578, 0.2517], ["O", 0.2185, 0.3853, 0.5878], ["O", 0.6747, 0.7432, 0.7794], ["O", 0.339, 0.6315, 0.78], ["B", 0.3623, 0.8177, 0.2392], ["O", 0.7641, 0.9631, 0.928], ["O", 0.9188, 0.3976, 0.9032], ["B", 0.9833, 0.609, 0.4695], ["O", 0.2849, 0.7714, 0.6589], ["O", 0.8516, 0.5192, 0.2791], ["B", 0.1135, 0.5279, 0.3242], ["O", 0.9326, 0.5538, 0.5536], ["O", 0.9492, 0.71, 0.4318], ["O", 0.0835, 0.565, 0.4243], ["O", 0.5205, 0.0368, 0.5511], ["O", 0.6941, 0.3131, 0.5313], ["Al", 0.7472, 0.2411, 0.6599], ["B", 0.1671, 0.1769, 0.8404], ["O", 0.9179, 0.9219, 0.5666], ["O", 0.8768, 0.3033, 0.4533], ["B", 0.8607, 0.3132, 0.8503], ["B", 0.54, 0.353, 0.8413], ["B", 0.7127, 0.7863, 0.1277], ["B", 0.5768, 0.9629, 0.6141], ["Al", 0.0006, 0.2565, 0.3941], ["Al", 0.9703, 0.123, 0.937], ["B", 0.2773, 0.6625, 0.6854], ["O", 0.027, 0.9278, 0.3682], ["O", 0.9529, 0.9896, 0.8863], ["O", 0.3729, 0.1495, 0.7038], ["O", 0.3282, 0.1522, 0.1741], ["O", 0.7157, 0.2827, 0.3351], ["O", 0.1473, 0.0749, 0.3083], ["Al", 0.7174, 0.481, 0.7767], ["O", 0.9991, 0.5784, 0.9243], ["O", 0.2712, 0.7564, 0.2114], ["B", 0.4472, 0.6513, 0.7902], ["Al", 0.4919, 0.1629, 0.6153], ["O", 0.5846, 0.419, 0.7625], ["O", 0.4669, 0.7683, 0.2387], ["O", 0.4903, 0.6654, 0.902], ["O", 0.7429, 0.8888, 0.1686], ["Al", 0.6428, 0.6955, 0.9096], ["Al", 0.6426, 0.2074, 0.2376], ["O", 0.2183, 0.5783, 0.6366], ["Al", 0.2761, 0.0473, 0.2534], ["B", 0.8521, 0.9592, 0.8513], ["O", 0.7041, 0.7033, 0.2084], ["O", 0.6274, 0.8699, 0.5724], ["O", 0.2272, 0.1924, 0.5359], ["O", 0.8659, 0.2073, 0.8784], ["B", 0.023, 0.5901, 0.0367], ["O", 0.6469, 0.9092, 0.3743], ["B", 0.2193, 0.8488, 0.5995], ["O", 0.5688, 0.4352, 0.4387], ["B", 0.633, 0.6682, 0.7066], ["Al", 0.7281, 0.5514, 0.2141], ["O", 0.351, 0.9281, 0.2653], ["B", 0.1908, 0.2968, 0.516], ["B", 0.5254, 0.4902, 0.3518], ["O", 0.8643, 0.5431, 0.7834], ["O", 0.252, 0.9572, 0.5992], ["B", 0.6768, 0.0254, 0.9572], ["O", 0.3505, 0.6103, 0.0433], ["Al", 0.2389, 0.0932, 0.6407], ["Al", 0.8593, 0.6216, 0.6562], ["O", 0.5887, 0.979, 0.7294], ["Al", 0.8846, 0.0624, 0.5248], ["O", 0.5006, 0.1989, 0.2579], ["B", 0.5718, 0.2782, 0.0408], ["O", 0.5335, 0.5393, 0.046], ["O", 0.9394, 0.1247, 0.0854], ["O", 0.623, 0.0965, 0.8852], ["O", 0.1285, 0.809, 0.5486], ["B", 0.8808, 0.8672, 0.6644], ["O", 0.7067, 0.5888, 0.661], ["O", 0.5193, 0.6502, 0.7018], ["B", 0.6254, 0.8371, 0.4632], ["O", 0.0001, 0.1109, 0.4372], ["O", 0.9331, 0.5733, 0.1084], ["O", 0.7127, 0.4791, 0.0924], ["O", 0.2289, 0.5366, 0.2857], ["B", 0.7064, 0.0044, 0.3615], ["O", 0.5896, 0.3494, 0.9473], ["O", 0.123, 0.621, 0.0728], ["O", 0.897, 0.7575, 0.6685], ["Al", 0.0092, 0.8329, 0.4754], ["O", 0.1469, 0.1144, 0.7487], ["O", 0.0988, 0.1828, 0.9287], ["B", 0.3172, 0.5152, 0.3617], ["O", 0.1224, 0.3217, 0.4282], ["O", 0.4512, 0.2881, 0.8173], ["O", 0.4182, 0.4968, 0.313], ["O", 0.773, 0.0544, 0.4316], ["B", 0.6134, 0.0792, 0.7742], ["O", 0.6024, 0.7314, 0.4372], ["B", 0.942, 0.5273, 0.2133], ["B", 0.2417, 0.4934, 0.5652], ["O", 0.465, 0.2466, 0.0663], ["O", 0.6835, 0.7672, 0.023], ["O", 0.6826, 0.5507, 0.9101], ["O", 0.5991, 0.5561, 0.2919]]}, "structure_after_r2scan": {"lattice_angstrom": [[12.005, 0.16, 0.2], [0.16, 12.097, -0.087], [0.2, -0.087, 11.935]], "sites_fractional": [["B", 0.6493, 0.5127, 0.0134], ["O", 0.2748, 0.2465, 0.8886], ["O", 0.8458, 0.9315, 0.7534], ["O", 0.8329, 0.1416, 0.6206], ["B", 0.9533, 0.1922, 0.1622], ["Al", 0.2486, 0.6189, 0.136], ["O", 0.9831, 0.2462, 0.2459], ["B", 0.43, 0.1931, 0.156], ["B", 0.3592, 0.2414, 0.8129], ["B", 0.7604, 0.2953, 0.4284], ["B", 0.4527, 0.5932, 0.9948], ["O", 0.4872, 0.2893, 0.5492], ["O", 0.6149, 0.1799, 0.7099], ["O", 0.6595, 0.2538, 0.0995], ["O", 0.7965, 0.3423, 0.7553], ["B", 0.6817, 0.9848, 0.1552], ["B", 0.0662, 0.0301, 0.3663], ["O", 0.0493, 0.4798, 0.2421], ["Al", 0.5749, 0.703, 0.2911], ["B", 0.9377, 0.5039, 0.8658], ["O", 0.6347, 0.0239, 0.0624], ["B", 0.571, 0.3446, 0.507], ["O", 0.3053, 0.5016, 0.4638], ["O", 0.6815, 0.0571, 0.2488], ["O", 0.1973, 0.4009, 0.5934], ["O", 0.6688, 0.7432, 0.7756], ["O", 0.3407, 0.6269, 0.7679], ["B", 0.3605, 0.8057, 0.2243], ["O", 0.782, 0.9649, 0.9395], ["O", 0.9286, 0.3948, 0.893], ["B", 0.9938, 0.6105, 0.468], ["O", 0.2781, 0.7814, 0.6736], ["O", 0.8542, 0.5159, 0.2792], ["B", 0.1187, 0.5194, 0.3178], ["O", 0.9409, 0.5563, 0.5511], ["O", 0.9644, 0.7125, 0.433], ["O", 0.0921, 0.5618, 0.4184], ["O", 0.5085, 0.0482, 0.5644], ["O", 0.6861, 0.3125, 0.531], ["Al", 0.7422, 0.2434, 0.6578], ["B", 0.1764, 0.1873, 0.8849], ["O", 0.9159, 0.9187, 0.5641], ["O", 0.8679, 0.2993, 0.4472], ["B", 0.8756, 0.3109, 0.8379], ["B", 0.5433, 0.3575, 0.8378], ["B", 0.7025, 0.7839, 0.1236], ["B", 0.5665, 0.9706, 0.6189], ["Al", 0.997, 0.2513, 0.394], ["Al", 0.9825, 0.1264, 0.9405], ["B", 0.2768, 0.6698, 0.6813], ["O", 0.0365, 0.925, 0.3647], ["O", 0.9702, 0.9919, 0.8924], ["O", 0.3651, 0.163, 0.7227], ["O", 0.3321, 0.14, 0.1591], ["O", 0.707, 0.274, 0.3346], ["O", 0.1523, 0.0735, 0.307], ["Al", 0.7269, 0.4799, 0.7744], ["O", 0.0053, 0.5721, 0.9202], ["O", 0.274, 0.7387, 0.2059], ["B", 0.448, 0.6438, 0.7808], ["Al", 0.4847, 0.1748, 0.6311], ["O", 0.5946, 0.4212, 0.7607], ["O", 0.468, 0.7613, 0.2234], ["O", 0.4893, 0.6537, 0.8935], ["O", 0.7283, 0.8839, 0.1704], ["Al", 0.6379, 0.6951, 0.9058], ["Al", 0.6355, 0.2064, 0.2334], ["O", 0.2205, 0.5962, 0.6191], ["Al", 0.2756, 0.04, 0.2382], ["B", 0.8702, 0.9622, 0.8598], ["O", 0.7015, 0.6981, 0.2005], ["O", 0.6045, 0.8731, 0.5713], ["O", 0.2033, 0.2038, 0.568], ["O", 0.8914, 0.206, 0.8607], ["B", 0.0282, 0.5801, 0.0331], ["O", 0.623, 0.9222, 0.3762], ["B", 0.2149, 0.8628, 0.618], ["O", 0.5612, 0.4324, 0.4388], ["B", 0.6355, 0.6662, 0.7022], ["Al", 0.7339, 0.5501, 0.2129], ["O", 0.3429, 0.9168, 0.2414], ["B", 0.1714, 0.3047, 0.5325], ["B", 0.5278, 0.4894, 0.3504], ["O", 0.8721, 0.5416, 0.7801], ["O", 0.242, 0.9704, 0.6326], ["B", 0.6888, 0.0251, 0.9587], ["O", 0.3503, 0.591, 0.0324], ["Al", 0.2291, 0.1075, 0.6698], ["Al", 0.8665, 0.6238, 0.657], ["O", 0.5934, 0.9857, 0.7313], ["Al", 0.8784, 0.0546, 0.5163], ["O", 0.4927, 0.2005, 0.2494], ["B", 0.5729, 0.2751, 0.0334], ["O", 0.5408, 0.5448, 0.0462], ["O", 0.9172, 0.1364, 0.0825], ["O", 0.6452, 0.0978, 0.8838], ["O", 0.1326, 0.8275, 0.5547], ["B", 0.8866, 0.8679, 0.6668], ["O", 0.7161, 0.5881, 0.6605], ["O", 0.5236, 0.6463, 0.6931], ["B", 0.6048, 0.8452, 0.4599], ["O", 0.996, 0.1064, 0.4324], ["O", 0.9378, 0.5623, 0.1063], ["O", 0.7188, 0.4788, 0.0899], ["O", 0.2338, 0.5231, 0.2766], ["B", 0.6958, 0.0035, 0.3581], ["O", 0.5938, 0.3412, 0.9391], ["O", 0.1263, 0.6093, 0.0698], ["O", 0.899, 0.7584, 0.6721], ["Al", 0.0183, 0.8356, 0.4748], ["O", 0.1478, 0.1342, 0.7895], ["O", 0.1074, 0.1846, 0.976], ["B", 0.3201, 0.5068, 0.3538], ["O", 0.1104, 0.3186, 0.4389], ["O", 0.4445, 0.3121, 0.812], ["O", 0.4247, 0.4989, 0.3056], ["O", 0.7742, 0.04, 0.4207], ["B", 0.6214, 0.0837, 0.7756], ["O", 0.589, 0.7403, 0.4289], ["B", 0.9461, 0.5197, 0.212], ["B", 0.2353, 0.4993, 0.5591], ["O", 0.4664, 0.2406, 0.0551], ["O", 0.671, 0.7697, 0.0191], ["O", 0.69, 0.5532, 0.9086], ["O", 0.6059, 0.5542, 0.2968]]}, "run_times": ["r²SCAN and HSE06 on the channel's crystal in our DFT code (8 atoms): 8 s on 16 vCPUs (Intel Xeon).", "melt, quench and vibrations of the glass with PET-MAD, 6 runs (125 atoms): 2,327 to 3,425 s each on 4 vCPUs (AMD EPYC).", "r²SCAN relaxation of the glass in our DFT code, 6 runs (125 atoms): 206 to 721 s each on 16 vCPUs (AMD EPYC, Intel Xeon).", "levels of the glass in our DFT code, once with HSE06 and twice with dielectric-dependent PBE0, 6 runs (125 atoms): 221 to 334 s each on 16 vCPUs (AMD EPYC).", "melt and quench of the insulator on the channel with PET-MAD, 10 runs (305 atoms): 788 to 6,338 s each on 16 vCPUs (AMD EPYC, Intel Xeon).", "r²SCAN relaxation of the stack in our DFT code, 10 runs (401 atoms): 216 to 737 s each on 16 vCPUs (AMD EPYC, Intel Xeon)."]}